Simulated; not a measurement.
{"formula": "LaP5O14", "space_group": "P1", "property": "relaxed structure and formation energy", "method": {"name": "r²SCAN", "program": "dft", "known_error": "On oxides and halides in our tests, it missed measured formation enthalpies by 0.07 eV per atom and volumes by 1% on average. Its competing phases and elements may have used any of our builds. Put on one zero, their energies agreed within 0.13 meV per atom in nine of ten, but about one magnetic run in fifty ended in another state."}, "notes": ["A learned potential took the relaxation's first steps, and DFT finished it. No distortion of lower symmetry was looked for, except any that an order of spins or orbitals brings, so the crystal may be unstable against one.", "The hull is built from a list of measured and predicted phases of these elements, in the same method. Most of those were relaxed by a learned potential and then loosely by DFT, which in a few left the potential's cell as it was.", "A label such as La1 counts that element's sites, in the structure's order.", "The formation energy is relative to double hcp La, black P (measured enthalpies usually start from red P or else from white P, which lies higher) and O₂ molecules.", "The gap in r²SCAN is typically 20 to 30% too narrow, by our tests."], "structure": {"cell": {"a": 7.273, "b": 9.006, "c": 9.314, "alpha": 82.16, "beta": 77.07, "gamma": 69.63}, "sites": [["La", "1a", -0.0006, -0.0012, 0.0032], ["La", "1a", 0.4723, 0.5022, 0.4674], ["P", "1a", 0.2671, 0.3987, 0.1572], ["P", "1a", 0.3251, 0.9539, 0.4351], ["P", "1a", 0.3686, 0.116, 0.6731], ["P", "1a", 0.3803, 0.5842, 0.8821], ["P", "1a", 0.4333, 0.0564, 0.1291], ["P", "1a", 0.7927, 0.9345, 0.6808], ["P", "1a", 0.8065, 0.465, 0.9105], ["P", "1a", 0.8524, 0.62, 0.1478], ["P", "1a", 0.8882, 0.6028, 0.6033], ["P", "1a", 0.9028, 0.1114, 0.4081], ["O", "1a", 0.044, 0.4959, 0.2101], ["O", "1a", 0.0946, 0.591, 0.5319], ["O", "1a", 0.1162, 0.089, 0.4485], ["O", "1a", 0.2058, 0.1161, 0.8001], ["O", "1a", 0.233, 0.7388, 0.9249], ["O", "1a", 0.2576, 0.2286, 0.1542], ["O", "1a", 0.3178, 0.7944, 0.4307], ["O", "1a", 0.3265, 0.4422, 0.9888], ["O", "1a", 0.3345, 0.9564, 0.0849], ["O", "1a", 0.3697, 0.2596, 0.5762], ["O", "1a", 0.3967, 0.4127, 0.2508], ["O", "1a", 0.4059, 0.9696, 0.5717], ["O", "1a", 0.4218, 0.5318, 0.7313], ["O", "1a", 0.4639, 0.0088, 0.3003], ["O", "1a", 0.5744, 0.0423, 0.7364], ["O", "1a", 0.5834, 0.577, 0.9287], ["O", "1a", 0.6193, 0.0802, 0.0451], ["O", "1a", 0.6746, 0.5822, 0.2305], ["O", "1a", 0.7416, 0.5964, 0.5198], ["O", "1a", 0.7697, 0.2657, 0.464], ["O", "1a", 0.7834, 0.7627, 0.6974], ["O", "1a", 0.8374, 0.3024, 0.9738], ["O", "1a", 0.8425, 0.9677, 0.5087], ["O", "1a", 0.869, 0.7801, 0.135], ["O", "1a", 0.9027, 0.5634, 0.9793], ["O", "1a", 0.899, 0.4717, 0.7426], ["O", "1a", 0.9275, 0.0744, 0.2543], ["O", "1a", 0.9306, 0.9583, 0.7613]], "relaxed_in": "r²SCAN", "before_relaxation": {"source": "a guess, made by putting other elements into another crystal's structure, and relaxing or resizing it with learned potentials", "space_group": "P1", "cell": {"a": 7.288, "b": 8.993, "c": 9.328, "alpha": 82.17, "beta": 77.22, "gamma": 69.91}, "sites": [["La", "1a", 0, 0, 0], ["La", "1a", 0.4736, 0.503, 0.4694], ["P", "1a", 0.2644, 0.4025, 0.1586], ["P", "1a", 0.3225, 0.9536, 0.435], ["P", "1a", 0.3717, 0.1159, 0.6718], ["P", "1a", 0.3803, 0.5864, 0.882], ["P", "1a", 0.4327, 0.0569, 0.1292], ["P", "1a", 0.7941, 0.9361, 0.679], ["P", "1a", 0.8057, 0.4652, 0.9119], ["P", "1a", 0.8543, 0.62, 0.1507], ["P", "1a", 0.89, 0.602, 0.605], ["P", "1a", 0.9029, 0.1109, 0.4045], ["O", "1a", 0.0389, 0.4881, 0.2131], ["O", "1a", 0.0948, 0.5875, 0.5297], ["O", "1a", 0.1152, 0.0883, 0.4474], ["O", "1a", 0.2066, 0.1188, 0.797], ["O", "1a", 0.2379, 0.7437, 0.9191], ["O", "1a", 0.2641, 0.2299, 0.1549], ["O", "1a", 0.3145, 0.7941, 0.4337], ["O", "1a", 0.3191, 0.4488, 0.9906], ["O", "1a", 0.3284, 0.9613, 0.0832], ["O", "1a", 0.3778, 0.2594, 0.576], ["O", "1a", 0.391, 0.425, 0.2507], ["O", "1a", 0.4048, 0.9711, 0.5703], ["O", "1a", 0.4223, 0.5298, 0.733], ["O", "1a", 0.4614, 0.0069, 0.2999], ["O", "1a", 0.5751, 0.0387, 0.7365], ["O", "1a", 0.5834, 0.5764, 0.9295], ["O", "1a", 0.6216, 0.0746, 0.0459], ["O", "1a", 0.6718, 0.591, 0.2347], ["O", "1a", 0.7395, 0.5962, 0.5248], ["O", "1a", 0.7715, 0.2662, 0.4565], ["O", "1a", 0.7916, 0.7619, 0.6977], ["O", "1a", 0.8357, 0.3017, 0.9731], ["O", "1a", 0.8396, 0.9688, 0.5072], ["O", "1a", 0.8848, 0.7757, 0.1356], ["O", "1a", 0.8984, 0.564, 0.9828], ["O", "1a", 0.9017, 0.4722, 0.7451], ["O", "1a", 0.9299, 0.0707, 0.252], ["O", "1a", 0.9307, 0.965, 0.7573]]}}, "values": {"formation_energy_eV_per_atom": -2.538, "energy_above_hull_meV_per_atom": 7, "cohesive_energy_eV_per_atom": 5.57, "band_gap_eV": 5.88, "gap_is_direct": true, "least_direct_gap_eV": 5.88, "density_g_per_cm3": 3.09, "volume_Å3_per_atom": 13.91, "magnetic_order": "none", "dimensions_of_bonding": 3, "is_polar": true, "nearest_neighbours_Å": {"P–O": 1.46, "La–O": 2.42}, "neighbours": {"La1 and La2": "8 O at 2.42 to 2.60 Å", "P1, P2, P3, P4, P5, P6, P7, P8, P9 and P10": "4 O at 1.46 to 1.64 Å", "O1, O3, O6, O8, O12, O14, O15, O16, O21, O23, O25 and O26": "2 P at 1.55 to 1.64 Å (129 to 141° apart)", "O2, O4, O5, O7, O9, O10, O11, O13, O17, O18, O19, O20, O22, O24, O27 and O28": "1 P at 1.46 to 1.48 Å and 1 La at 2.42 to 2.60 Å"}, "lowest_mixture_of_other_formulas": [{"formula": "LaP3O9", "space_group": "C222_1", "share_of_atoms": 0.65, "formation_energy_eV_per_atom": -2.729, "structure_is_from": "the Materials Project"}, {"formula": "P2O5", "space_group": "Pnma", "share_of_atoms": 0.35, "formation_energy_eV_per_atom": -2.118, "structure_is_from": "the Materials Project"}], "energy_above_that_mixture_meV_per_atom": -23}, "notes_on_the_results": {"notes": ["Through its 8 O, each La shares corners with 8 P. Through its 4 O, each P shares corners with 1 to 2 La and 2 to 3 P (P–O–P 129 to 141°).", "The crystal lies 7 meV per atom above another structure of this formula, one from the Materials Project in space group P2_1/c. That structure has a formation energy of −2.545 eV per atom and 13.4 Å³ per atom, and is listed with 80 atoms in its primitive cell. On its own mesh of k-points, that structure's gap is 6.0 eV in r²SCAN. The Materials Project or the COD lists a sample in that space group.", "The relaxed crystal is itself among the listed phases, one built by analogy with a form of CeP₅O₁₄.", "No moments survive from a start with parallel spins.", "The band gap is direct, at the zone-boundary point k = (0, 0.5, 0.5). The conduction bands are as low at the zone-boundary point k = (0.5, 0, 0.5), to within 0.01 eV. Here k is in the reciprocal axes of the conventional cell."]}, "run_times": {"relaxation_and_ground_state": ["The learned potential PET-MAD, first guess at the structure, which DFT may not use (40 atoms): 27 s on 4 vCPUs (AMD EPYC).", "r²SCAN single point, 2 runs (40 atoms): 20 s (24 k-points, spin-polarised) and 51 s (80 k-points) on 16 vCPUs (AMD EPYC).", "r²SCAN relaxation (40 atoms, 24 k-points, 8 steps): 45 s on 16 vCPUs (AMD EPYC).", "r²SCAN single point with band energies, 2 runs (40 atoms, 24 k-points): 40 s (bands at 55 k-points) and 67 s (bands at 107 k-points) on 16 vCPUs (AMD EPYC).", "Together these used 61 vCPU-minutes."]}}